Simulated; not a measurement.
{"formula": "AgNiF3", "space_group": "Pm-3m", "property": "phonon spectrum", "method": {"name": "harmonic phonons by finite displacements in r²SCAN+U", "program": "Our DFT code for the forces and phonopy 4.13 for the interpolation, with our own scripts for the force constants and sums", "known_error": "In our tests of r²SCAN, 11 of 136 crystals with a measured structure had an imaginary mode, and in 7 crystals whose lowest mode was at 20i to 73i cm⁻¹, VASP's lay within 9 cm⁻¹ of it."}, "notes": ["The force constants are from frozen waves at 5 distinct wavevectors, on a superlattice that is at least 11 Å across.", "The LO–TO splitting is from Born charges and ε∞ found by perturbation theory in our DFT code with PBEsol+U, on the crystal as relaxed in PBEsol+U, with a U of 6.2 eV on Ni, so the longitudinal modes and the highest frequency are less sure than the rest.", "The optical frequencies at Γ are without the shift of the longitudinal modes.", "The zone's boundary is listed only where a wave doubles the cell.", "The dispersion's lines are in the reciprocal axes of the conventional cell, and run from Γ up to the wave that doubles the primitive cell. A point with * is interpolated, which is least sure for the lowest branches, and can make a real mode imaginary. At ζ = 0 the longitudinal modes have their shift for that direction.", "A negative frequency is an imaginary one.", "The remaining notes are on the crystal's structure and ground state.", "In our tests on five chlorides and bromides, the gap in r²SCAN with a U was up to 1.5 eV too narrow. We have tested no fluoride, whose gap may be several eV too narrow.", "r²SCAN+U can choose the wrong magnetic order, or give one to a crystal that really has none."], "caution": "Some of these results are doubtful; see the notes after them.", "structure": {"cell": {"a": 3.948}, "sites": [["Ag", "1a", 0, 0, 0], ["Ni", "1b", 0.5, 0.5, 0.5], ["F", "3c", 0, 0.5, 0.5]], "relaxed_in": "r²SCAN+U (U = 2.4 eV on Ni)", "starting_structure": "a calculated one from the Alexandria database"}, "values": {"has_imaginary_modes": true, "most_imaginary_frequency_cm-1": -130, "most_imaginary_at": "R", "highest_frequency_cm-1": 580, "optical_frequencies_at_gamma_cm-1": [58, 58, 58, 134, 134, 134, 211, 211, 211, 509, 509, 509], "highest_longitudinal_frequency_at_gamma_cm-1": 560, "frequencies_at_zone_boundary_cm-1": {"R": [-130, -130, -130, 50, 50, 50, 225, 225, 225, 293, 293, 293, 427, 427, 580], "M": [-127, 43, 54, 54, 114, 114, 147, 161, 161, 250, 302, 302, 427, 505, 551], "X": [42, 42, 75, 75, 87, 127, 127, 138, 185, 185, 199, 336, 507, 507, 512]}, "dispersion_cm-1": {"(ζ, 0, 0)": {"ζ = 0": [0, 0, 0, 58, 58, 101, 134, 134, 134, 211, 211, 267, 509, 509, 560], "ζ = 1/8*": [22, 22, 50, 58, 58, 120, 133, 133, 135, 208, 208, 272, 509, 509, 555], "ζ = 1/4*": [37, 37, 62, 62, 73, 130, 130, 136, 162, 200, 200, 290, 508, 508, 542], "ζ = 3/8*": [42, 42, 71, 71, 84, 127, 127, 137, 190, 190, 191, 319, 507, 507, 523], "ζ = 1/2": [42, 42, 75, 75, 87, 127, 127, 138, 185, 185, 199, 336, 507, 507, 512]}, "(ζ, ζ, 0)": {"ζ = 0": [0, 0, 0, 58, 58, 101, 134, 134, 134, 211, 211, 267, 509, 509, 560], "ζ = 1/8*": [29, 36, 59, 59, 76, 120, 126, 132, 143, 205, 216, 272, 499, 509, 560], "ζ = 1/4*": [41, 41, 49, 68, 73, 124, 134, 145, 188, 189, 242, 285, 473, 508, 558], "ζ = 3/8*": [-102, 42, 52, 60, 97, 117, 154, 156, 165, 233, 281, 297, 443, 506, 553], "ζ = 1/2": [-127, 43, 54, 54, 114, 114, 147, 161, 161, 250, 302, 302, 427, 505, 551]}, "(ζ, ζ, ζ)": {"ζ = 0": [0, 0, 0, 58, 58, 101, 134, 134, 134, 211, 211, 267, 509, 509, 560], "ζ = 1/8*": [37, 37, 64, 75, 75, 115, 125, 142, 142, 214, 214, 272, 499, 499, 564], "ζ = 1/4": [33, 35, 35, 47, 47, 62, 178, 178, 189, 236, 236, 278, 473, 473, 573], "ζ = 3/8*": [-107, -104, -104, 50, 50, 52, 213, 213, 223, 272, 272, 285, 443, 443, 579], "ζ = 1/2": [-130, -130, -130, 50, 50, 50, 225, 225, 225, 293, 293, 293, 427, 427, 580]}}, "density_of_states": {"bin_width_cm-1": 40, "percent_of_modes": [2, 24, 7, 8, 11, 11, 4, 6, 1, 0, 2, 5, 7, 3, 3], "percent_imaginary": 6.5}, "mean_frequency_cm-1": null, "zero_point_energy_meV_per_atom": null, "vibrational_entropy_J_per_K_mol_atoms": null, "isochoric_heat_capacity_J_per_K_mol_atoms": null}, "ground_state": {"method": "r²SCAN+U", "program": "our DFT code", "energy_above_hull_meV_per_atom": 27, "magnetic_order": "antiferromagnetic"}, "notes_on_the_results": {"notes": ["There are imaginary modes at 2 of the 5 wavevectors that were calculated. The lowest calculated mode is 130i cm⁻¹ at R. It has 100% of its kinetic energy on F. F moves furthest. So the crystal would distort at 0 K, unless zero-point motion prevents it. Heat can make such a structure stable, which harmonic phonons can't show.", "The sums over the modes don't count as values, since they need every mode to be real. With every imaginary mode, which is 6.5% of all, taken as a real one of the same size, the sums over the zone give a mean frequency of 212 cm⁻¹, a zero-point energy of 39.5 meV per atom, and at 298 K an entropy of 34.4 and a heat capacity of 22.1 J/(K·mol of atoms). The lowest gap in the spectrum runs from 336 to 427 cm⁻¹.", "The forces are those of its calculated antiferromagnetic order at 0 K.", "The remaining notes are on the crystal's structure and ground state.", "The crystal lies 27 meV per atom above another structure of this formula, one from our own calculations in space group Pnma."]}, "run_times": {"this_property": ["Our DFT code, r²SCAN+U single point (10 atoms, 6×6×6 k-mesh, spin-polarised): 20 s on 4 vCPUs (Intel Xeon).", "Our DFT code, r²SCAN+U single point, 11 runs (spin-polarised): from 24 s (10 atoms, 6×6×6 k-mesh) to 69 s (20 atoms, 108 k-points) on 16 vCPUs (Intel Xeon), summing to 7.8 min.", "Our DFT code, PBEsol+U single point (10 atoms, 4×4×4 k-mesh, spin-polarised): 8 s on 4 vCPUs (Intel Xeon).", "Our DFT code, PBEsol+U relaxation, 2 runs (10 atoms, spin-polarised): 12 s (4×4×4 k-mesh, 4 steps) and 15 s (7×7×7 k-mesh, 2 steps) on 4 vCPUs (Intel Xeon).", "Our DFT code, PBEsol+U single point with band energies, 2 runs (10 atoms, 7×7×7 k-mesh, spin-polarised): 13 s (bands at 6 k-points) and 17 s (bands at 33 k-points) on 4 vCPUs (Intel Xeon).", "Our DFT code, PBEsol+U DFPT permittivity and Born charges with their ground state (10 atoms, 5×5×5 k-mesh, further k-points of its own for the field's response, spin-polarised): 45 s on 4 vCPUs (Intel Xeon).", "phonopy, phonon spectrum and thermal properties from given force constants (5 atoms): 2 s on 4 vCPUs (AMD EPYC).", "phonopy, phonon density of states from given force constants (5 atoms): 2 s on 4 vCPUs (AMD EPYC).", "phonopy, phonon dispersion from given force constants (5 atoms): 2 s on 4 vCPUs (AMD EPYC).", "Together these used 2.2 vCPU-hours."]}}